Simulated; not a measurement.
{"formula": "RuOCl2", "space_group": "Immm", "property": "orbital make-up of the electronic states", "method": {"name": "r²SCAN+rVV10, with Löwdin's projections of the states", "program": "our DFT code", "known_error": "In our tests on 61 crystals, our DFT code and VASP agreed within 0.05 eV on a centre and 1 point on a share nine times in ten, but another choice of orbitals often changes a share by 10 to 60% of itself, and typically moves a centre by 0.1 eV, or by 0.3 for an early metal's d and 0.7 for a metal's p."}, "notes": ["Our DFT code projects the states on free atoms' orbitals, made orthogonal by Löwdin's method, and our own script averages over energy, so counts and shares are approximate.", "A shell's centre is the mean energy of the middle 80% of its filled states, over all its element's atoms, and its marks are the means around their 10% and 90% points. Its count includes its share of the bonds, so a formally empty shell has one too.", "What a shell has below the lowest energy that is counted, as in the 2s bands of N, O and F, is left out, so its count can be short.", "Energies are from the valence-band top, and states are counted down to −12 eV. A shell may have gaps between its marks, so its centre is a mean and needn't be a level. Weight in a distant band can pull a mark far out, and the centre too.", "The shares of the highest filled and the lowest empty state are means over any states that are degenerate with them. Those within 0.3 eV can differ, since a flatter band nearby can outweigh that state.", "The rest of the states lies in shells that aren't named, such as most elements' outer s, or in no orbital, as between the atoms. Most metals' empty p shells aren't projected on, so their neighbours' counts and shares take in part of that weight.", "The remaining notes are on the crystal's structure and ground state.", "Without a U, the gap in r²SCAN+rVV10 of a compound with moments on an open d shell can be several times too narrow.", "r²SCAN+rVV10 can choose the wrong magnetic order, or give one to a crystal that really has none."], "caution": "The crystal's structure or ground state is in some doubt; see the notes after the results.", "values": {"filled_shells": {"Ru 4d": {"electrons_per_atom": 6.2, "centre_eV": -3.27, "lower_mark_eV": -6.4, "upper_mark_eV": -0.5}, "O 2p": {"electrons_per_atom": 4.7, "centre_eV": -4.53, "lower_mark_eV": -7.4, "upper_mark_eV": -1.4}, "Cl 3p": {"electrons_per_atom": 5.3, "centre_eV": -3.58, "lower_mark_eV": -5.6, "upper_mark_eV": -1.6}}, "shares_within_0.3_eV_of_the_valence_band_top_percent": {"Ru 4d": 53, "O 2p": 32, "Cl 3p": 13, "the rest": 2}, "shares_within_0.3_eV_of_the_conduction_band_bottom_percent": {"Ru 4d": 61, "O 2p": 32, "Cl 3p": 5, "the rest": 2}, "shares_of_the_highest_filled_state_percent": {"Ru 4d": 53, "O 2p": 34, "Cl 3p": 10, "the rest": 3}, "shares_of_the_lowest_empty_state_percent": {"Ru 4d": 63, "O 2p": 29, "Cl 3p": 5, "the rest": 3}}, "structure": {"cell": {"a": 3.533, "b": 3.662, "c": 11.233}, "sites": [["Ru", "2a", 0, 0, 0], ["O", "2d", 0.5, 0, 0.5], ["Cl", "4j", 0.5, 0, 0.1432]], "relaxed_in": "r²SCAN+rVV10", "starting_structure": "a calculated one from the Materials Project"}, "ground_state": {"method": "r²SCAN+rVV10", "program": "our DFT code", "energy_above_hull_meV_per_atom": 0, "magnetic_order": "antiferromagnetic"}, "notes_on_the_results": {"notes": ["The remaining notes are on the crystal's structure and ground state.", "The ground state leaves out spin–orbit coupling, which is strong on Ru, and can change or remove the moments, and with them the order and any gap."]}, "run_times": {"this_property": ["Our DFT code, r²SCAN+rVV10 single point with density of states (8 atoms, 405 k-points, 2,312-point k-mesh for the density of states, spin-polarised): 37 s on 16 vCPUs (AMD EPYC)."]}}